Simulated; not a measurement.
{"formula": "Ba2MgUO6", "space_group": "Fm-3m", "property": "Seebeck coefficient against doping and temperature", "of": {"carriers": "electrons"}, "method": {"name": "Boltzmann equation at a constant relaxation time, on HSE06's bands with spin–orbit coupling, as our own script fitted them to its levels and r²SCAN's", "program": "The DFT code and BoltzTraP2 26.3.1", "known_error": "In our only tests with gaps over 1 eV in r²SCAN, on three oxides and TiCoSb, whose gaps reach 2.2 eV, it fell short of all 14 measured coefficients, typically by a third."}, "notes": ["Each mass is that of one parabolic band with as many electrons and the same conductivity or Seebeck coefficient.", "While one sign of carrier conducts, the coefficient depends on how the relaxation time changes with energy, and not on its length. The second set of values has scattering in proportion to the density of states, which in doped crystals missed measurements by more, nearly always falling short, and sometimes had the wrong sign.", "Doping only moves the Fermi level in the static crystal's bands, which is crude at 10²¹ per cm³. Phonon drag and polarons are left out, and whether the crystal can be so doped or so heated isn't calculated.", "The remaining notes are on the crystal's structure and ground state.", "Where empty 5f levels set the gap, that in r²SCAN can be far narrower than a hybrid functional's, and we haven't tested it against measurement.", "With spin–orbit coupling a gap in r²SCAN is usually too narrow, so it needn't be nearer the real one than the gap without."], "caution": "Some of these results are doubtful; see the notes after them.", "values": {"net_doping_per_cm3": [1e+18, 1e+19, 1e+20, 1e+21], "seebeck_coefficient_microvolt_per_K": {"300 K": [-821, -623, -424, -220], "600 K": [-821, -623, -424, -220], "900 K": [-825, -626, -427, -223]}, "seebeck_coefficient_with_scattering_by_density_of_states_microvolt_per_K": {"300 K": [-836, -637, -438, -235], "600 K": [-830, -632, -433, -228], "900 K": [-837, -639, -440, -237]}, "conductivity_over_relaxation_time_1e18_per_ohm_m_s": {"300 K": [7.2e-05, 0.00072, 0.0071, 0.066], "600 K": [3.6e-05, 0.00036, 0.0036, 0.034], "900 K": [2.5e-05, 0.00025, 0.0024, 0.023]}, "fermi_level_above_the_conduction_band_bottom_eV": {"300 K": [-0.23, -0.17, -0.12, -0.05], "600 K": [-0.48, -0.36, -0.24, -0.12], "900 K": [-0.73, -0.55, -0.37, -0.19]}, "conductivity_mass_in_electron_masses": {"300 K": [390, 390, 400, 420], "600 K": [770, 770, 780, 830], "900 K": [1100, 1100, 1200, 1200]}, "seebeck_mass_in_electron_masses": {"300 K": [13, 13, 13, 11], "600 K": [6.3, 6.3, 6.3, 5.7], "900 K": [4.3, 4.3, 4.3, 3.9]}, "highest_power_factor_over_relaxation_time_1e10_W_per_m_K2_s": {"300 K": 0.32, "600 K": 0.16, "900 K": 0.11}, "doping_at_that_power_factor_per_cm3": {"300 K": 1e+21, "600 K": 1e+21, "900 K": 1e+21}, "seebeck_coefficient_at_that_power_factor_microvolt_per_K": {"300 K": -220, "600 K": -220, "900 K": -223}, "gap_of_these_bands_eV": 3.63}, "structure": {"cell": {"a": 8.391}, "sites": [["Ba", "8c", 0.25, 0.25, 0.25], ["Mg", "4a", 0, 0, 0], ["U", "4b", 0.5, 0.5, 0.5], ["O", "24e", 0.2518, 0, 0]], "relaxed_in": "r²SCAN", "starting_structure": "a calculated one from the Materials Project"}, "ground_state": {"method": "r²SCAN", "program": "dft", "energy_above_hull_meV_per_atom": 0, "magnetic_order": "none"}, "notes_on_the_results": {"notes": ["The electrons are so heavy that they may hop rather than move in bands, which the calculation assumes.", "The bands are r²SCAN's, corrected by a fit to HSE06's own levels at 52 k-points. Near the edges the fit misses a point that is left out of it by about 1 meV, on average.", "The bands have a gap of 3.63 eV, against a gap of 2.01 eV in r²SCAN with spin–orbit coupling. HSE06 places f bands only roughly, so these results would be unreliable if the narrow f bands of U lay near a band edge, which this calculation doesn't tell.", "Within 0.3 eV of their bottom, the conduction bands have minima at X (one valley). Valleys with a barrier of under 15 meV between them count as one. Where two bands cross, the interpolation can make the crossing look like a valley.", "The electrons are so heavy that their band is probably the f band of U, so these values are unreliable.", "The sums count the calculated bands' states within 1.2 eV of the band edges, with BoltzTraP2's limit on the Fermi function's argument (fd._FD_XMAX) set to 60. For the second set, our script finds the mean squared velocity at each energy in bins of 0.005 meV, on up to eight randomly shifted k-meshes.", "BoltzTraP2 interpolated the bands from 61 k-points that symmetry leaves distinct, and misses further points near the edges by about 1 meV. As a check, the sums were repeated with those further points in the interpolation, with other random shifts. That changes the given tables of Seebeck coefficients and conductivities by 9% or less, with a coefficient's size taken as at least 86 μV/K and at most 500.", "The highest power factor is sought among the dopings of 10¹⁷ to 10²¹ per cm³ that give the coefficient the carriers' own sign, and leave the Fermi level within 0.5 eV of the gap. At 300, 600 and 900 K it is still rising at one of those limits."]}, "run_times": {"this_property": ["r²SCAN+SOC single point with band energies, 2 runs (10 atoms, 4×4×4 k-mesh): 9 s (bands at 20 k-points) and 18 s (bands at 78 k-points) on 16 vCPUs (AMD EPYC).", "r²SCAN+SOC single point with band energies, 2 runs (10 atoms, 4×4×4 k-mesh): 13 s (bands at 4 k-points) and 14 s (bands at 3 k-points) on 4 vCPUs (AMD EPYC).", "Gaussian-process model of a hybrid's correction to the bands, 3 runs: 1 to 2 s each on 4 vCPUs (AMD EPYC), summing to 4 s.", "HSE06+SOC single point with band energies, 2 runs (10 atoms, 3×3×3 k-mesh, light settings): 5.5 min (bands at 20 k-points) and 7.4 min (bands at 28 k-points) on 16 vCPUs (AMD EPYC).", "BoltzTraP2, band interpolation and Boltzmann transport, 2 runs (10 atoms, 9 bands): 26 s (97 irreducible k-points) and 27 s (61 irreducible k-points) on 4 vCPUs (Intel Xeon).", "BoltzTraP2, band interpolation and search for valleys (10 atoms, 9 bands, 61 irreducible k-points): 2 s on 4 vCPUs (AMD EPYC).", "Together these used 3.7 vCPU-hours."]}}